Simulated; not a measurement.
{"formula": "LaCo3Cu2", "space_group": "P6/mmm", "property": "orbital make-up of the electronic states", "method": {"name": "r²SCAN, with Löwdin's projections of the states", "program": "our DFT code", "known_error": "In our tests on 61 crystals, our DFT code and VASP agreed within 0.05 eV on a centre and 1 point on a share nine times in ten, but another choice of orbitals often changes a share by 10 to 60% of itself, and typically moves a centre by 0.1 eV, or by 0.3 for an early metal's d and 0.7 for a metal's p."}, "notes": ["Our DFT code projects the states on free atoms' orbitals, made orthogonal by Löwdin's method, and our own script averages over energy, so counts and shares are approximate.", "A shell's centre is the mean energy of the middle 80% of its filled states, over all its element's atoms, and its marks are the means around their 10% and 90% points. Its count includes its share of the bonds, so a formally empty shell has one too.", "Energies are from the Fermi level, and states are counted down to −12 eV, or −17 for La 5d. A shell may have gaps between its marks, so its centre is a mean and needn't be a level. Weight in a distant band can pull a mark far out, and the centre too.", "Densities of states are of both spins, and are converged to about 5%, except beside narrow peaks and in dips. Those at the Fermi level are averaged over about 0.1 eV, so beside a steep edge they take in its tail.", "The rest of the states lies in shells that aren't named, such as most elements' outer s, or in no orbital, as between the atoms. Most metals' empty p shells aren't projected on, so their neighbours' counts and shares take in part of that weight.", "The d shell of La is wide enough to take in part of the neighbours' states, so its weight in the filled states and at the Fermi level can be too high.", "The f shell of La is empty in the free atom, so its count is mixed in from other states, and its weight in the filled states and at the Fermi level depends much on the projection.", "The remaining notes are on the crystal's structure and ground state.", "r²SCAN puts the magnetic metals Cr, Fe and Co too low in energy beside many of their compounds, so one that has been made can seem unstable, most of all where that element is among its competing phases.", "r²SCAN can give a metal moments that are too large, or that the real one lacks, and can choose the wrong order."], "structure": {"cell": {"a": 5.004, "c": 4.129}, "sites": [["La", "1a", 0, 0, 0], ["Co", "3g", 0.5, 0, 0.5], ["Cu", "2c", "1/3", "2/3", 0]], "relaxed_in": "r²SCAN", "starting_structure": "a calculated one from the Alexandria database"}, "values": {"filled_shells": {"La 5d": {"electrons_per_atom": 2.7, "centre_eV": -2.86, "lower_mark_eV": -5.4, "upper_mark_eV": -0.6}, "La 4f": {"electrons_per_atom": 0.2, "centre_eV": -2.03, "lower_mark_eV": -4.1, "upper_mark_eV": -0.4}, "Co 3d": {"electrons_per_atom": 7.8, "centre_eV": -2.34, "lower_mark_eV": -4.1, "upper_mark_eV": -0.9}, "Cu 3d": {"electrons_per_atom": 9.7, "centre_eV": -3.41, "lower_mark_eV": -4.3, "upper_mark_eV": -2.1}}, "states_at_the_fermi_level_per_eV_per_atom": 0.35, "mean_states_per_eV_per_atom_in_ranges_from_the_fermi_level": {"−1.5 to 0 eV": 0.91, "−0.3 to 0 eV": 0.32, "0 to 0.3 eV": 0.49, "0 to 1.5 eV": 0.78}, "shares_at_the_fermi_level_percent": {"Co 3d": 47, "La 5d": 20, "Cu 3d": 4, "La 4f": 2, "the rest": 27}, "states_at_the_fermi_level_per_eV_per_atom_of_its_element": {"La 5d": 0.41, "La 4f": 0.047, "Co 3d": 0.33, "Cu 3d": 0.045}}, "ground_state": {"method": "r²SCAN", "program": "our DFT code", "energy_above_hull_meV_per_atom": 58, "magnetic_order": "antiferromagnetic"}, "notes_on_the_results": {"notes": ["Within 1.5 eV of the Fermi level the density of states, per eV and atom and averaged over about 0.1 eV, is highest (1.49) at the lower end of that range. Within 1.5 eV of the Fermi level it is lowest (0.32) at −0.10 eV."]}, "run_times": {"this_property": ["Our DFT code, r²SCAN single point with density of states (12 atoms, 320 k-points, 1,800-point k-mesh for the density of states, spin-polarised): 24 s on 16 vCPUs (AMD EPYC)."]}}